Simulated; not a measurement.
{"step": "CH3OH* → CH3* + OH*", "covered_by": "(Cp)*, 3 in the cell, or 1.9 a nm²", "abbreviations": {"Cp": "cyclopentadienyl, C5H5"}, "face": "Ir(111)", "about": "Part of a network of reactions for the thermal atomic layer deposition of Ir on itself. The slab was cut from the crystal at rev-vdW-DF2's lattice (a = 3.859 Å), and is 11.1 Å thick, with its lowest 67% of atoms held. In rev-vdW-DF2's tests of this slab with Cl, CO and an adatom, a finer k-mesh than the energies' moved an energy of adsorption by up to 0.02 eV (1.0%), a wider cell (where the site was the same) by 0.05 eV (2.3%), and more held layers by 0.06 eV (2.9%), where the percentages are of those energies' mean size.", "method": "Plane-wave PAW DFT in our DFT code. rev-vdW-DF2 made the structures and vibrations, from starts that learned potentials proposed, and r²SCAN+rVV10, optB88-vdW and RPBE are single points on those structures. optB88-vdW is close kin to rev-vdW-DF2, so their agreement shows little. RPBE has no dispersion, so it binds large fragments too weakly, to the slab and to each other. A star marks what is adsorbed. Energies are electronic, with no zero-point energy unless they say so. PET-MAD ran with D3 dispersion. The slab is Ir150, with its lowest 100 atoms held, in a cell of 1.61 nm² by 27.5 Å, with a dipole correction. Its k-mesh is 2×2 shifted for structures and 3×3 shifted for energies, which are extrapolated from a Gaussian smearing of 0.2 eV. Each energy had a search for lower electronic states. rev-vdW-DF2's also tested for a magnet, and the other methods have spin only where it found one. In a bond or a structure the slab's atoms are marked (s) and the layer's (l), and z is from the slab's highest atom under the layer alone. Atoms count as bonded within 1.22 times the sum of their covalent radii plus 0.1 Å, and hollows of different stacking aren't told apart. Wavenumbers are with the slab held still, so by the reduced mass the stretch of a bond to one of its atoms is too low, by up to about half where that atom is much the lighter. The layer is held still too, so the stretch of a heavy atom's bond to one of its light atoms can be several times too low. The layer's copies are spectators, and whatever the equation names is added to them. Every structure has that same count, which stay whole on the slab but are arranged anew, and its energy is taken against the layer alone, as its own search arranged it, which needn't be the lowest way. What is added can squeeze the spectators into the rest of a small cell, which can cost more than on a wide face at this coverage. Only a metal atom that is added, bare or in a complex, may bond to spectators, and not if one of its ligands is their like. Any other bond to one counts as another species, and so as another step. Whether such a layer would form, or last at a process's temperature, isn't tested here. Each reactant and product is at its lowest found, in a cell of its own with the whole layer.", "the_layer_alone_in_rev-vdW-DF2": {"copies_by_their_bonds": {"C to 1 Ir (×5)": 3}}, "search": "The learned potential PET-MAD began 18 scans and 40 guesses with the bonds half made, tried tops in 112 further arrangements of the spectators, and refined the lowest. DFT tried 2 of its lowest paths, and a lower one may exist. Moves between sites, of the spectators too, are taken to be faster than the step.", "known_errors": ["Against 15 barriers of small molecules on Ru, Rh, Ir and NiAl, derived from measurements (three are those of functionals that match molecular beams, one of them RPBE), the mean absolute error was 0.41 eV (46% of the mean size) in rev-vdW-DF2, 0.50 (55%) in r²SCAN+rVV10, 0.35 (39%) in optB88-vdW and 0.16 (18%) in RPBE. On average rev-vdW-DF2 put the 7 from the gas 0.56 eV (77%) too low, the 5 splittings on the surface 0.29 eV (31%) too low and the 3 recombinations 0.28 eV (22%) too high. In rev-vdW-DF2, 29 differences between them of over 0.2 eV (0.87 on average) were 58% off, and 86% had the right sign. So rev-vdW-DF2 missed our pass mark (0.2 eV and 25%, with differences under 50% off and 85% right in sign). RPBE met it. Trends between faces are barely tested. No measured case had a halogen, a precursor or a large ligand, or was on Mo or a silicide.", "That check is of clean faces. Among spectators only two values were checked, water's binding among O on Ru and CO's barrier to burning among O on Rh (with 0.44 of a layer, against the measured 0.5), and the mean absolute error was 0.18 eV (20% of the mean size) in rev-vdW-DF2, 0.33 (37%) in r²SCAN+rVV10, 0.18 (21%) in optB88-vdW and 0.27 (30%) in RPBE. These are too few for a pass.", "A lower arrangement may exist. A fragment that is no step's reactant has seldom had such a start.", "Of 161 random states and tops on covered faces, a search twice as long from another seed found one lower by over 0.1 eV for 29 (18%), by 1.12 eV at most, and only a higher one for 25. It found one for 1 of the 2 that had none.", "In 14 random cases with no spin in the narrower cells, VASP's r²SCAN+rVV10 gave the saddles' heights over their two ends within 0.008 eV of this program's on average (1.0% of their mean size), and 0.04 eV at worst."], "outcome": "The top is a saddle that was converged on DFT's forces, with a negative curvature along its mode. DFT relaxations from its two sides gave the structures before and after it. Those could stop at 0.05 eV/Å, so either may be a shelf and no true minimum.", "top_above_the_reactants_eV": {"covered": {"rev-vdW-DF2": 1.85, "r²SCAN+rVV10": 1.9, "optB88-vdW": 1.86, "RPBE": 2.19, "range": "0.34 eV, 17% of their mean size (0.05 eV without RPBE)"}, "clean": {"rev-vdW-DF2": 2.15, "r²SCAN+rVV10": 2.31, "optB88-vdW": 2.13, "RPBE": 2.28}}, "top_above_the_free_molecule_eV": {"covered": {"rev-vdW-DF2": 1.29, "r²SCAN+rVV10": 1.27, "optB88-vdW": 1.23, "RPBE": 2.17, "range": "0.94 eV, 63% of their mean size (0.06 eV without RPBE)", "signs": "agree"}, "clean": {"rev-vdW-DF2": 1.44, "r²SCAN+rVV10": 1.41, "optB88-vdW": 1.41, "RPBE": 2.24}}, "top_above_the_products_eV": {"covered": {"rev-vdW-DF2": 2.06, "r²SCAN+rVV10": 2.28, "optB88-vdW": 2.05, "RPBE": 1.95, "range": "0.33 eV, 16% of their mean size (0.23 eV without RPBE)"}, "clean": {"rev-vdW-DF2": 2.18, "r²SCAN+rVV10": 2.41, "optB88-vdW": 2.16, "RPBE": 2.17}}, "reaction_energy_eV": {"covered": {"rev-vdW-DF2": -0.21, "r²SCAN+rVV10": -0.38, "optB88-vdW": -0.19, "RPBE": 0.24, "range": "0.62 eV, 243% of their mean size (0.19 eV without RPBE)", "signs": "differ, but only by RPBE's"}, "clean": {"rev-vdW-DF2": -0.03, "r²SCAN+rVV10": -0.1, "optB88-vdW": -0.03, "RPBE": 0.11}}, "rise_of_the_top_from_the_clean_face_eV": {"rev-vdW-DF2": -0.15, "r²SCAN+rVV10": -0.15, "optB88-vdW": -0.17, "RPBE": -0.07, "range": "0.10 eV, 74% of their mean size (0.02 eV without RPBE)", "signs": "agree"}, "rates": {"about": "By transition-state theory, at kT/h over the highest in free energy of the top and the two sides, with no tunnelling, diffusion or count of equivalent paths. Where two fragments meet, a constant is per site, and is to be multiplied by both coverages. The adsorbate's atoms vibrate harmonically on a rigid slab, with imaginary modes and those under 50 cm⁻¹ raised to that, which understates the entropy of what is loosely bound. They leave out the layer's own vibrations and the entropy of its arrangements.", "°C": [200, 300, 400], "forward": {"rev-vdW-DF2_zero_point_change_to_the_top_eV": -0.1, "rev-vdW-DF2_prefactor_over_the_top_at_300_°C_per_s": "4.5e+11", "log10_rate_constant_per_s": {"rev-vdW-DF2": [-7.0, -3.7, -1.4], "r²SCAN+rVV10": [-7.6, -4.2, -1.8], "optB88-vdW": [-7.1, -3.8, -1.4], "RPBE": [-10.7, -6.7, -3.9], "range": [3.7, 3.0, 2.5], "range_without_RPBE": [0.6, 0.5, 0.4]}}, "backward": {"rev-vdW-DF2_zero_point_change_to_the_top_eV": -0.04, "rev-vdW-DF2_prefactor_over_the_top_at_300_°C_per_s": "1.1e+13", "log10_rate_constant_per_s": {"rev-vdW-DF2": [-8.5, -4.7, -2.0], "r²SCAN+rVV10": [-10.9, -6.7, -3.7], "optB88-vdW": [-8.4, -4.6, -1.9], "RPBE": [-7.3, -3.7, -1.2], "range": [3.6, 3.0, 2.5], "range_without_RPBE": [2.5, 2.1, 1.8]}}, "from_the_gas": {"about": "Of an ideal gas that is trapped at every collision, and then either leaves or takes this step, on 15 sites a nm². It assumes a free way to where the path begins, which may be a ready hole in the layer, so the real chance may be orders of magnitude lower.", "collisions_per_site_and_s_at_10_Pa": [14000.0, 13000.0, 12000.0], "log10_chance_per_collision_if_the_way_in_is_free": {"rev-vdW-DF2": [-16.9, -14.5, -12.8], "r²SCAN+rVV10": [-16.7, -14.3, -12.6], "optB88-vdW": [-16.3, -14.0, -12.3], "RPBE": [-26.3, -22.2, -19.3], "range": [10.0, 8.2, 7.0], "range_without_RPBE": [0.6, 0.5, 0.5]}}}, "in_rev-vdW-DF2": {"apart": {"CH3OH*": "no bond to the slab", "CH3*": "C to 1 Ir", "OH*": "O to 1 Ir"}, "along_the_path": {"before": {"eV_against_the_top_on_the_structures_mesh": -1.74, "parting_C1–O5_Å": 1.44, "bonded": "no bond to the slab"}, "top": {"eV_against_the_top_on_the_structures_mesh": 0.0, "parting_C1–O5_Å": 2.11, "bonded": "O to 1 Ir"}, "after": {"eV_against_the_top_on_the_structures_mesh": -1.74, "parting_C1–O5_Å": 3.02, "bonded": "C to 1 Ir; O to 1 Ir"}}, "at_the_top": {"bonds_to_the_slab_Å": {"O5–Ir(s)": [2.06]}, "own_bonds_Å": {"C1–H2": 1.09, "C1–H3": 1.09, "C1–H4": 1.1, "O5–H6": 0.98}, "bader_charge_e": -0.27, "bader_charges_e": {"C1": -0.02, "H2": 0.03, "H3": 0.06, "H4": 0.05, "O5": -0.9, "H6": 0.52}, "work_function_eV": {"the_layer_alone": 4.04, "with_it": 3.94}, "wavenumbers_cm-1": "532i 111 129 155 190 272 389 533 580 705 862 978 1350 1360 2924 3080 3148 3519", "to_the_nearest_spectators_Å": ["H3–H(l) 2.45", "C1–H(l) 2.54", "O5–H(l) 2.55"], "structure_Å": "C1 0.00 0.00 2.55; H2 -0.24 -0.63 3.41; H3 -0.36 1.02 2.60; H4 1.02 -0.11 2.16; O5 -1.91 -0.63 1.91; H6 -1.81 -1.59 2.08; Ir(s) -2.14 -0.59 -0.14; H(l) 1.26 2.85 2.40; H(l) 0.82 -2.40 2.52; H(l) -4.07 0.64 2.35"}}, "notes": ["CH3OH* is bound differently on the clean face (O to 1 Ir), so the two faces' values are of unlike states.", "Some of the clean face's values are from a cell of another width."], "run_times": ["a search for a fragment's layers with the learned potential PET-MAD (230 atoms): 4,885 s on 16 vCPUs (AMD EPYC).", "anneals by molecular dynamics, and relaxations with a learned potential, and not DFT (180 atoms): 146 s on one shared H100.", "relaxations with a learned potential, and not DFT (180 atoms): 1 s on one shared H100.", "rev-vdW-DF2 relaxation of a slab in our DFT code, 4 runs (180 atoms): 257 to 403 s each on 16 vCPUs (AMD EPYC, Intel Xeon).", "a run of our DFT code that needed more memory, 3 runs (180 to 186 atoms): 313 to 474 s each on 16 vCPUs (AMD EPYC, Intel Xeon).", "rev-vdW-DF2 single point on a slab in our DFT code, with a search for lower electronic states, 3 runs (180 to 186 atoms): 884 to 1,019 s each on 32 vCPUs (AMD EPYC, Intel Xeon).", "a search for a fragment's poses with the learned potential PET-MAD (156 atoms): 362 s on 16 vCPUs (AMD EPYC).", "a search for a step's saddles with the learned potential PET-MAD, 2 runs (156 to 186 atoms): 5,339 to 7,093 s each on 16 vCPUs (AMD EPYC, Intel Xeon).", "a search for a fragment's poses among spectators with the learned potential PET-MAD (186 atoms): 1,170 s on 16 vCPUs (Intel Xeon).", "rev-vdW-DF2 search for a saddle and its ends in our DFT code, with the learned potential PET-MAD choosing the steps (186 atoms): 2,327 s on 16 vCPUs (Intel Xeon).", "r²SCAN+rVV10 single point on a slab in our DFT code, with a search for lower electronic states, 2 runs (180 to 186 atoms): 970 to 1,218 s each on 16 vCPUs (Intel Xeon).", "optB88-vdW single point on a slab in our DFT code, with a search for lower electronic states, 2 runs (180 to 186 atoms): 444 to 477 s each on 16 vCPUs (Intel Xeon).", "RPBE single point on a slab in our DFT code, with a search for lower electronic states, 2 runs (180 to 186 atoms): 452 to 559 s each on 16 vCPUs (Intel Xeon).", "rev-vdW-DF2 single point on a slab in our DFT code, with a search for lower electronic states (180 atoms): 213 s on 16 vCPUs (Intel Xeon).", "rev-vdW-DF2 force constants of an adsorbate by finite differences in our DFT code (186 atoms): 2,315 s on 16 vCPUs (Intel Xeon)."]}